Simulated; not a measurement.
{"formula": "C7H6N4S3", "space_group": "P2_1", "property": "spin–orbit splittings at the band edges", "method": {"name": "r²SCAN with spin–orbit coupling", "program": "dft", "known_error": "In our tests on 11 semiconductors with no atom heavier than tellurium, r²SCAN's split-off energies were typically 5% under the measured ones (in Carrier and Wei, arXiv:cond-mat/0403409), while its gaps are usually too narrow, and its spin splittings have had only one test against measurement (Sakano et al., arXiv:1205.3005)."}, "notes": ["The bands, and so the gap, were made self-consistent with spin–orbit coupling, with no atom moved.", "Coordinates of k are in the reciprocal axes of the conventional cell."], "caution": "The crystal's structure or ground state is in some doubt; see the notes after the results.", "structure": {"cell": {"a": 3.782, "b": 7.299, "c": 16.19, "beta": 91.81}, "sites": [["C", "2a", 0.0287, 0, 0.4439], ["C", "2a", 0.0893, 0.9387, 0.1826], ["C", "2a", 0.1854, 0.0966, 0.3011], ["C", "2a", 0.2453, 0.0739, 0.1278], ["C", "2a", 0.3429, 0.2527, 0.2692], ["C", "2a", 0.4174, 0.3671, 0.3371], ["C", "2a", 0.426, 0.0536, 0.6628], ["H", "2a", -0.1339, 0.0779, 0.4856], ["H", "2a", 0.2385, 0.9295, 0.4792], ["H", "2a", 0.1981, 0.0598, 0.7025], ["H", "2a", 0.1352, 0.3996, 0.589], ["H", "2a", 0.3386, 0.0923, 0.6005], ["H", "2a", 0.3837, 0.6565, 0.3144], ["N", "2a", 0.0587, 0.9445, 0.2621], ["N", "2a", 0.1729, 0.123, 0.3837], ["N", "2a", 0.2507, 0.0437, 0.0488], ["N", "2a", 0.313, 0.286, 0.4066], ["S", "2a", 0.0788, 0.2486, 0.8727], ["S", "2a", 0.0793, 0.8515, 0.0139], ["S", "2a", 0.4194, 0.282, 0.165]], "relaxed_in": "r²SCAN+rVV10", "starting_structure": "a measured one from the Crystallography Open Database"}, "values": {"r²SCAN_gap_without_the_coupling_eV": 1.22, "r²SCAN_gap_with_the_coupling_eV": 1.22, "valence_top_at": "near k = (0, 0.29, 0)", "conduction_bottom_at": "near k = (0, 0.21, 0.5)", "valence_spin_splitting_meV": 1, "conduction_spin_splitting_meV": 1}, "ground_state": {"method": "r²SCAN+rVV10", "program": "dft", "energy_above_hull_meV_per_atom": 266, "magnetic_order": "none"}, "notes_on_the_results": {"notes": ["Without the coupling, neither edge is a threefold level that lies clear of the other bands, so no split-off energy is given.", "Spins at the valence edge: the band's two branches lie within 1 meV of each other. The edge lies 0.179 Å⁻¹ from the zone-boundary point k = (0, 0.5, 0), where time reversal makes them meet, and 43 meV higher than the band there. That is more than the splitting, so the edge has been moved by something else, and no linear coefficient describes it.", "Spins at the conduction edge: the band's two branches lie within 1 meV of each other. The edge lies 0.179 Å⁻¹ from the zone-boundary point k = (0, 0, 0.5), where time reversal makes them meet, and 5.2 meV lower than the band there. That is more than the splitting, so the edge has been moved by something else, and no linear coefficient describes it.", "The remaining notes are on the crystal's structure and ground state.", "In our tests on crystals of molecules, so narrow a gap in r²SCAN+rVV10 was typically 25 to 40% narrower than HSE06's, which may itself be too narrow."]}, "run_times": {"this_property": ["r²SCAN single point (40 atoms, 20 k-points): 49 s on 4 vCPUs (Intel Xeon).", "r²SCAN single point (40 atoms, 100 k-points): 17 s on 16 vCPUs (AMD EPYC).", "r²SCAN single point with band energies, 3 runs (40 atoms, 20 k-points): from 9 s (bands at 8 k-points) to 29 s (bands at 58 k-points) on 16 vCPUs (AMD EPYC), summing to 51 s.", "r²SCAN+SOC single point with band energies (40 atoms, 20 k-points, with a search for the band edges over many further k-points): 2.0 min on 16 vCPUs (AMD EPYC).", "Together these used 54 vCPU-minutes."]}}